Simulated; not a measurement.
{"formula": "In3GaO6", "space_group": "Ia-3", "property": "vacancy", "of": {"defect": "In vacancy", "charge": 0}, "method": {"name": "r²SCAN supercell, relaxed in a fixed cell", "program": "dft", "known_error": "In 25 pure metals the vacancy's energy was 0.3 eV from the measured one on average and up to 1.1 eV off, and five vacancies other than O's in compounds with a gap were 0.2 to 1.1 eV too low; no alloy or metallic compound was checked, and of magnetic compounds only two oxides, whose O vacancies were 0.3 and 0.9 eV too high."}, "notes": ["It is in a supercell of 80 atoms that repeats every 9.9 Å.", "In the compound the chemical potential of In is at most its element's, and wherever it is lower, the vacancy costs less by as much.", "Only the neutral defect was calculated, though in a crystal with a gap a charged one may cost less.", "The remaining notes are on the crystal's structure and ground state.", "The gap of an oxide of Zn, Cd, In or tetravalent Sn in r²SCAN is often half the real one."], "caution": "The crystal's structure or ground state is in some doubt; see the notes after the results.", "structure": {"cell": {"a": 9.935}, "sites": [["In", "24d", 0.2864, 0, 0.25], ["Ga", "8a", 0, 0, 0], ["O", "48e", 0.0868, 0.1331, 0.6291]], "relaxed_in": "r²SCAN", "starting_structure": "an ordered model of a disordered alloy, made by putting other elements into a structure from the Materials Project or the Crystallography Open Database and relaxing it with the learned potential PET-OMat"}, "values": {"formation_energy_with_its_atom_put_in_its_element_eV": 8.25, "the_same_with_no_atom_moved_eV": 9.89, "element_as": "tetragonal In (space group I4/mmm)", "change_of_net_moment_muB": 1.0}, "ground_state": {"method": "r²SCAN", "program": "dft", "energy_above_hull_meV_per_atom": 39, "magnetic_order": "none"}, "notes_on_the_results": {"notes": ["Relaxing moves the nearest atoms: 6 O by between 0.33 Å inwards and 0.23 Å outwards. That counts only the distance from the site, and the whole move is up to 0.80 Å. The distances that shorten by 0.4 Å or more, to under 3.6 Å, are 1 O–O from 2.89 to 1.32 Å, 2 In–O from 3.89 to 3.31 Å, 2 Ga–O from 3.96 to 3.38 Å and 2 O–O from 4.37 to 3.57 Å.", "The crystal's gap in r²SCAN is 1.78 eV, and the vacancy leaves 5.0 electrons in it, about 0.4 eV above the valence band. Further filled levels lie up to about 0.1 eV above the valence band.", "A learned potential (PET-OMat) gave DFT its first guess. It also pushed the atoms around this vacancy to look for other minima, and the lowest that it reached in that way led DFT to the form that counts. Such a search can miss a still lower one. Four further starting structures for DFT had a new bond between two of the vacancy's anions. Those gave no clearly lower form. Also relaxed: the same site from a starting structure with bonded anions, 0.54 eV higher (its largest move is O's 1.52 Å, its shortest new contact is O–O at 1.34 Å and its highest filled level lies about 0.6 eV above the valence band); the same site from its first guess, 0.98 eV higher (its largest move is O's 0.20 Å); the same site from a starting structure with bonded anions, 1.14 eV higher (its largest move is O's 1.37 Å, its shortest new contact is O–O at 1.34 Å and its highest filled level lies about 0.6 eV above the valence band); the same site from a starting structure with bonded anions, 1.54 eV higher.", "The remaining notes are on the crystal's structure and ground state.", "Another structure of this formula, one from Alexandria in space group R-3, lies 19 meV per atom below the crystal."]}, "run_times": {"this_property": ["The learned potential PET-OMat, relaxations of a supercell with a vacancy (79 atoms, 1 defect position): 42 s on 16 vCPUs (AMD EPYC).", "r²SCAN relaxation in a fixed cell, 13 runs (2×2×2 k-mesh): from 36 s (79 atoms, 5 steps) to 2.9 min (79 atoms, spin-polarised, 11 steps) on 16 vCPUs (AMD EPYC), summing to 17 min.", "r²SCAN single point, 15 runs (79 atoms, spin-polarised): from 44 s (2×2×2 k-mesh) to 96 s (3×3×3 k-mesh) on 16 vCPUs (AMD EPYC), summing to 15 min.", "r²SCAN single point, 2 runs (40 atoms): 16 s (16 k-points) and 27 s (54 k-points) on 4 vCPUs (AMD EPYC).", "Together these used 8.7 vCPU-hours.", "Its runs, timed or not, include those on the perfect crystal, but not any shared ones behind its element's energy."]}}